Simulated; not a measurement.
{"formula": "BaPt2", "space_group": "Fd-3m", "property": "surface energy and work function", "of": {"face": "(1 0 0)", "termination": "half a plane of Ba, with 2 Pt at 1.00 Å beneath it as cut"}, "method": {"name": "r²SCAN on a slab", "program": "dft", "known_error": "In our r²SCAN tests, work functions were 0.2 eV too low on average and up to 0.7 (37 faces of 16 crystals), and five elements' mean surface energies within 21% of measurement; compounds' are untested."}, "notes": ["Those differ slightly, which adds to the error of any difference between the runs, and can by itself fail a check.", "The surface stress is rough: in our test on one face of a metal, it went from 0.8 to 1.9 N/m with the mesh and the thickness.", "The cut leaves half of one plane on each side, and a face that ends in a whole plane can have very different values.", "The cut breaks 31.3 Ba–Pt (3.31 Å), 12.5 Pt–Pt (2.82 Å) and 6.3 Ba–Ba (3.46 Å) bonds per nm², for the two new faces together.", "The slab is bare and stoichiometric. A learned potential (PET-OMat) chose its cut and starting positions, from which r²SCAN relaxed it. A reconstruction may have been missed, and no other thickness was tried.", "The values leave out spin–orbit coupling."], "values": {"surface_energy_J_per_m2": 0.94, "work_function_eV": 2.66, "tensile_surface_stress_averaged_over_directions_N_per_m": 1.4, "outer_atoms_move_out_from_slab_middle_A": {"Ba": -0.04}}, "structure": {"origin_choice": 2, "cell": {"a": 7.99}, "sites": [["Ba", "8a", 0.125, 0.125, 0.125], ["Pt", "16d", 0.5, 0.5, 0.5]], "relaxed_in": "r²SCAN", "starting_structure": "a calculated one from the Materials Project", "slab": {"atoms": 48, "thickness_A": 16.0, "surface_cell": {"a": 7.99, "b": 7.99, "gamma": 90.0}}}, "ground_state": {"method": "r²SCAN", "program": "dft", "energy_above_hull_meV_per_atom": 0, "magnetic_order": "none"}, "notes_on_the_results": {"notes": ["Another cut of this face gives 1.07 J/m², as the mean of its two sides.", "Another cut of this face gives 0.94 J/m²."]}, "run_times": {"this_property": ["The learned potential PET-OMat, first guess at the structure, which DFT may not use (6 atoms): 9 s on 4 vCPUs (Intel Xeon).", "The learned potential PET-OMat, screening and relaxations of candidate slabs, 3 runs (at most 112 atoms): from 42 s (1 face) to 3.2 min (7 faces) on 16 vCPUs (AMD EPYC), summing to 4.6 min.", "r²SCAN relaxation in a fixed cell (18 atoms, 49 k-points, cell with vacuum, 4 steps): 80 s on 16 vCPUs (Intel Xeon).", "r²SCAN single point, 8 runs: from 18 s (18 atoms, 100 k-points, cell with vacuum) to 65 s (30 atoms, 70 k-points, cell with vacuum) on 16 vCPUs (AMD EPYC), summing to 5.4 min.", "r²SCAN single point, 4 runs: from 39 s (6 atoms, 1,500 k-points) to 2.5 min (12 atoms, 900 k-points) on 4 vCPUs, summing to 5.2 min.", "r²SCAN single point (48 atoms, 50 k-points, cell with vacuum): 4 s on one H100 GPU.", "r²SCAN relaxation in a fixed cell, 6 runs (cell with vacuum): from 37 s (48 atoms, 25 k-points, 4 steps) to 83 s (48 atoms, 28 k-points, 5 steps) on 16 vCPUs (AMD EPYC), summing to 5.6 min.", "Together these used 4.9 vCPU-hours and 4 s of an H100.", "These runs were for 7 cuts of its faces together."]}}